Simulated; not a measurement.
{"formula": "AgGe3Te4", "space_group": "Imm2", "property": "plasma frequency and Fermi velocity", "method": {"name": "r²SCAN+rVV10", "program": "The DFT code and BoltzTraP2 26.3.1", "known_error": "In our tests on 28 metals, its plasma frequencies missed the measured ones by 13% in the median and were mostly too high, most of all in the magnets Fe and FeSn, at 1.7 and 2.6 times the measured."}, "notes": ["BoltzTraP2 interpolated the bands from 1173 irreducible k-points. The sums over the Fermi surface are at 300 K, without spin–orbit coupling. The plasma frequency is Drude's, unscreened. All electrons are taken to have one mean free path λ, which isn't calculated. Correlations that make electrons heavier are left out."], "caution": "The crystal's structure or ground state is in some doubt; see the notes after the results.", "values": {"plasma_frequency_eV": 3.9, "rms_fermi_velocity_1e5_m_per_s": 6.39, "resistivity_times_mean_free_path_1e-16_ohm_m2": 21.5, "lowest_plasma_frequency_eV": 2.91, "highest_plasma_frequency_eV": 4.83, "resistivity_times_mean_free_path_along_best_axis_1e-16_ohm_m2": 14.8, "resistivity_times_mean_free_path_along_worst_axis_1e-16_ohm_m2": 33.6}, "structure": {"cell": {"a": 5.854, "b": 11.813, "c": 5.937}, "sites": [["Ag", "2a", 0, 0, 0], ["Ge", "2b", 0, 0.5, 0.0156], ["Ge", "4d", 0, 0.2499, 0.5138], ["Te", "2a", 0, 0, 0.4913], ["Te", "2b", 0, 0.5, 0.4812], ["Te", "4d", 0, 0.2525, 0.9787]], "relaxed_in": "r²SCAN+rVV10", "starting_structure": "a calculated one from the Alexandria database"}, "ground_state": {"method": "r²SCAN+rVV10", "program": "dft", "energy_above_hull_meV_per_atom": 32, "magnetic_order": "none"}, "notes_on_the_results": {"notes": ["The plasma frequency is 4.83 eV along b, 3.71 along a and 2.91 along c, with a root mean square of 3.90. On their own k-mesh, these sums have 0.37 states per eV and atom at the Fermi level.", "The resistivity times λ is 14.8 × 10⁻¹⁶ Ω m² along b, 23.6 along a and 33.6 along c, with a harmonic mean of 21.5.", "The remaining notes are on the crystal's structure and ground state.", "Another structure of this formula, one from Alexandria in space group Pm, lies 5 meV per atom below the crystal."]}, "run_times": {"this_property": ["r²SCAN+rVV10 single point with band energies, 7 runs (8 atoms, 245 k-points): from 11 s (bands at 66 k-points) to 63 s (bands at 1,173 k-points) on 16 vCPUs (AMD EPYC), summing to 3.0 min.", "BoltzTraP2, band interpolation and Boltzmann transport, 4 runs (8 atoms): from 5 s (3 bands, 66 irreducible k-points) to 12 s (4 bands, 1,173 irreducible k-points) on 4 vCPUs (AMD EPYC), summing to 29 s.", "Together these used 49 vCPU-minutes."]}}